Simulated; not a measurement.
{"formula": "Ti3O5F", "space_group": "P-1", "property": "electric field gradients and quadrupole couplings", "method": {"name": "r²SCAN+U (U = 1.4 eV on Ti)", "program": "dft", "known_error": "In our tests on 74 crystals, none a known magnet or with a U, 83 quadrupole couplings lay typically 10% from the measured ones, but small ones can be far off, and in four salts with nearly degenerate d orbitals Fe's Mössbauer splittings were mostly 1.6 to 3 times too large."}, "notes": ["The gradients are for atoms at rest. Vzz is the tensor's principal value of largest size. A coupling is the size of eQVzz/h, for the isotope's tabulated quadrupole moment Q (Stone, IAEA, INDC(NDS)-0833, 2021). A site's number counts its element's sites in the structure's order.", "The gradients are those of the magnetic state, whose order, uneven filling of the orbitals or slight distortion can give a site a gradient or an asymmetry that the structure's symmetry forbids. Where it makes a site's atoms differ, the largest is given. An NQR line leaves out the hyperfine field of that order, which would split it.", "The remaining notes are on the crystal's structure and ground state.", "The crystal's structure is within 0.1 Å of space group C2/m.", "r²SCAN+U can choose the wrong magnetic order, or give one to a crystal that really has none.", "A U can give moments to a compound with one d electron that really has none, as it does the metal SrVO₃, and VO₂, whose ions really pair.", "With a U, an order of the d orbitals can distort a crystal far more than it really does."], "caution": "Some of these results are doubtful; see the notes after them.", "structure": {"cell": {"a": 5.543, "b": 5.564, "c": 7.338, "alpha": 71.07, "beta": 70.71, "gamma": 70.85}, "sites": [["Ti", "1a", 0, 0, 0], ["Ti", "1b", 0, 0, 0.5], ["Ti", "2i", 0.3256, 0.329, 0.1569], ["Ti", "2i", 0.3528, 0.3539, 0.6772], ["O", "2i", 0.0266, 0.6246, 0.677], ["O", "2i", 0.2437, 0.2372, 0.9602], ["O", "2i", 0.3029, 0.6944, 0.0007], ["O", "2i", 0.3641, 0.9751, 0.3276], ["O", "2i", 0.435, 0.4325, 0.3747], ["F", "2i", 0.1135, 0.1072, 0.6953]], "relaxed_in": "r²SCAN+U (U = 1.4 eV on Ti)", "starting_structure": "a calculated one from the Alexandria database"}, "values": {"sites": {"Ti1": {"Vzz_1e21_V_per_m2": -3.38, "asymmetry": 0.4, "Vzz_axis": "towards a neighbouring O", "isotope": "49Ti", "quadrupole_coupling_size_MHz": 20.2, "highest_NQR_line_MHz": 4.26}, "Ti2": {"Vzz_1e21_V_per_m2": -3.89, "asymmetry": 0.57, "Vzz_axis": "at 80° to its shortest bond (to O)", "isotope": "49Ti", "quadrupole_coupling_size_MHz": 23.2, "highest_NQR_line_MHz": 4.81}, "Ti3": {"Vzz_1e21_V_per_m2": -3.53, "asymmetry": 0.96, "Vzz_axis": "at 86° to its shortest bond (to O)", "isotope": "49Ti", "quadrupole_coupling_size_MHz": 21.1, "highest_NQR_line_MHz": 4.07}, "Ti4": {"Vzz_1e21_V_per_m2": 4.1, "asymmetry": 0.1, "Vzz_axis": "at 37° to its shortest bond (to O)", "isotope": "49Ti", "quadrupole_coupling_size_MHz": 24.5, "highest_NQR_line_MHz": 5.24}, "O1": {"Vzz_1e21_V_per_m2": -2.68, "asymmetry": 0.74, "isotope": "17O", "quadrupole_coupling_size_MHz": 1.66, "highest_NQR_line_MHz": 0.458}, "O2": {"Vzz_1e21_V_per_m2": -3.29, "asymmetry": 0.78, "isotope": "17O", "quadrupole_coupling_size_MHz": 2.04, "highest_NQR_line_MHz": 0.559}, "O3": {"Vzz_1e21_V_per_m2": -2.57, "asymmetry": 0.06, "isotope": "17O", "quadrupole_coupling_size_MHz": 1.59, "highest_NQR_line_MHz": 0.476}, "O4": {"Vzz_1e21_V_per_m2": -2.41, "asymmetry": 0.92, "isotope": "17O", "quadrupole_coupling_size_MHz": 1.49, "highest_NQR_line_MHz": 0.4}, "O5": {"Vzz_1e21_V_per_m2": 3.05, "asymmetry": 0.96, "isotope": "17O", "quadrupole_coupling_size_MHz": 1.89, "highest_NQR_line_MHz": 0.502}, "F": {"Vzz_1e21_V_per_m2": -6.91, "asymmetry": 0.49}}}, "ground_state": {"method": "r²SCAN+U", "program": "dft", "energy_above_hull_meV_per_atom": 20, "magnetic_order": "ferromagnetic", "kind_of_order_is_decided_in_this_method": false}, "notes_on_the_results": {"notes": ["Where the asymmetry is near 1, Vzz's sign and axis say little.", "The remaining notes are on the crystal's structure and ground state.", "The crystal's relaxation began in space group C2/m with 18 atoms in the primitive cell, and didn't keep that symmetry.", "The crystal lies 20 meV per atom above another structure of this formula, one built by analogy with a form of V₃O₅F, in space group Pmn2_1.", "The magnetic order is undecided, since the lowest states are too close to rank with confidence.", "The gap depends on the order: in r²SCAN+U and on the same k-points, another state, with opposed spins and no net moment, has a gap that is 0.15 eV wider.", "The electrons with a U may settle in several states, and this is the lowest that a search found in this cell."]}, "run_times": {"this_property": ["r²SCAN+U single point with electric field gradients (18 atoms, 256 k-points, spin-polarised): 60 s on 16 vCPUs (AMD EPYC)."]}}